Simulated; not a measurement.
{"formula": "NaZnAsSe3", "space_group": "P2_1/m", "property": "band gap", "method": {"name": "HSE06, without phonons or spin–orbit coupling, but for the values that name the coupling", "program": "dft", "known_error": "In our tests on 150 semiconductors to which it gave 1 to 4 eV, HSE06 missed the measured gap by 0.3 eV on average, and was up to about 1 eV too narrow in ionic ones."}, "notes": ["HSE06's band edges were sought on its k-mesh, at points where the ground state's bands lie at or near their edges, and where its own levels pointed to a narrower gap. So a place that symmetry doesn't fix is usually taken from those bands, and is only rough.", "Coordinates of k are in the reciprocal axes of the conventional cell."], "structure": {"cell": {"a": 8.356, "b": 3.906, "c": 9.071, "beta": 102.25}, "sites": [["Na", "2e", 0.1935, 0.25, 0.2378], ["Zn", "2e", 0.0912, 0.25, 0.605], ["As", "2e", 0.6645, 0.25, 0.1196], ["Se", "2e", 0.1188, 0.25, 0.8794], ["Se", "2e", 0.5686, 0.25, 0.8499], ["Se", "2e", 0.7851, 0.25, 0.4919]], "relaxed_in": "r²SCAN+rVV10", "starting_structure": "a calculated one from the Alexandria database"}, "values": {"band_gap_eV": 1.73, "gap_type": "indirect", "valence_top_at": "near k = (0, 0.16, 0.45)", "conduction_bottom_at": "zone-boundary point k = (0.5, 0, 0)", "least_direct_gap_eV": 1.98, "least_direct_gap_at": "zone-boundary point k = (0.5, 0, 0)", "band_gap_with_spin_orbit_eV": 1.7}, "ground_state": {"method": "r²SCAN+rVV10", "program": "dft", "energy_above_hull_meV_per_atom": 76, "band_gap_eV": 1.37, "magnetic_order": "none"}, "notes_on_the_results": {"notes": ["The gap with spin–orbit coupling is HSE06's, less the 0.03 eV that the coupling takes from the gap in r²SCAN on this structure."]}, "run_times": {"this_property": ["HSE06 single point with band energies (12 atoms, 70 k-points, bands at 5 k-points): 55 s on 16 vCPUs (Intel Xeon).", "r²SCAN single point, 2 runs (12 atoms): 9 s (36 k-points) and 19 s (150 k-points) on 4 vCPUs (Intel Xeon).", "r²SCAN single point with band energies (12 atoms, 36 k-points, bands at 94 k-points): 15 s on 16 vCPUs (Intel Xeon).", "r²SCAN single point with band energies, 2 runs (12 atoms, 36 k-points): 12 s (bands at 15 k-points) and 16 s (bands at 32 k-points) on 4 vCPUs (Intel Xeon).", "r²SCAN+SOC single point with band energies (12 atoms, 36 k-points, with a search for the band edges over many further k-points): 15 s on 16 vCPUs (Intel Xeon).", "Together these used 26 vCPU-minutes.", "Of these, the runs added for a study of the band edges with spin–orbit coupling (methods run: r²SCAN, r²SCAN+SOC) used 12 vCPU-minutes.", "A calculation may also rest on runs that weren't added for it."]}}